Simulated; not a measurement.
{"formula": "CaTe", "space_group": "Fm-3m", "property": "relaxed structure and ground state", "method": {"name": "HSEsol", "program": "dft", "in_general": "The crystal is relaxed with density functional theory in a plane-wave PAW code, using HSEsol, a hybrid of PBEsol with a quarter of exact exchange at short range, with spin. DFT starts from a learned potential's guess (PET-MAD or PET-OMat) where that lies near the starting structure, and from the starting structure too where the guess goes far. A few collinear magnetic orders are tried wherever a moment survives, and the relaxation keeps the starting symmetry unless such an order lowers it. All this is at 0 K, for perfectly ordered crystals, without zero-point energy, spin–orbit coupling, a Hubbard U or long-range dispersion forces. Here r²SCAN relaxes each crystal first and searches its magnetic orders. HSEsol then relaxes it again on a coarser k-mesh, and its energy is corrected to the usual mesh by the change that r²SCAN shows between the two. In HSE06, where we tested it, that leaves an error of about 2 meV per atom in an insulator, and up to 20 in a metal. Where both functionals give a crystal no moments and a gap of over 0.15 eV, and r²SCAN shows that the coarser mesh displaces its structure, that is corrected in the same way.", "caveats": ["Spin–orbit coupling, which is left out, may narrow this gap. In our tests on 257 tellurides, pooled over methods from PBE and r²SCAN to hybrids and G₀W₀, it took 0.2 eV off the gap in the median, and up to 0.6.", "HSEsol keeps HSE06's screening length, which HSE06's authors chose partly by its agreement with 13 solids' measured band gaps, and this crystal may have been among them."]}, "values": {"volume_Å3_per_atom": 31.54, "density_g_per_cm3": 4.41, "formation_energy_eV_per_atom": -1.862, "band_gap_eV": 2.18, "least_direct_gap_eV": 3.43, "magnetic_order": "none"}, "structure": {"cell": {"a": 6.319}, "sites": [["Ca", "4a", 0, 0, 0], ["Te", "4b", 0.5, 0.5, 0.5]], "relaxed_in": "HSEsol", "starting_structure": "a measured one from the Crystallography Open Database", "before_relaxation": {"space_group": "Fm-3m", "cell": {"a": 6.345}, "sites": [["Ca", "4a", 0, 0, 0], ["Te", "4b", 0.5, 0.5, 0.5]]}}, "measured": ["Measured at an unlisted temperature: a = 6.345 Å (Wyckoff, Crystal Structures, volume 1, 1963; COD 9008608). The relaxed volume is 1.2% smaller."], "notes_on_the_results": {"notes": ["Relaxed CaTe: space group Fm-3m, 2 atoms in the primitive cell, 31.54 Å³ per atom, 4.41 g/cm³", "Neighbours: Ca has 6 Te at 3.16 Å [CaTe₆ octahedron]. Te has 6 Ca at 3.16 Å.", "Formation energy: −1.862 eV per atom, from fcc Ca (space group Fm-3m) and trigonal Te (space group P3_121).", "Magnetism: no moments.", "r²SCAN had relaxed the crystal to 32.48 Å³ per atom.", "Band gap (HSEsol): 2.18 eV, indirect, from Γ to X. The least direct gap is 3.43 eV, at X. Spin–orbit coupling, which is left out, may narrow this gap. In our tests on 257 tellurides, pooled over methods from PBE and r²SCAN to hybrids and G₀W₀, it took 0.2 eV off the gap in the median, and up to 0.6. On this structure r²SCAN's gap is 1.88 eV, and its least direct gap is 3.02 eV."]}, "run_times": {"this_calculation": ["r²SCAN single point, 4 runs (2 atoms): from 1 s (8×8×8 k-mesh) to 3 s (5×5×5 k-mesh, spin-polarised) on 4 vCPUs, summing to 6 s.", "r²SCAN relaxation (2 atoms, 5×5×5 k-mesh, 3 steps): 3 s on 4 vCPUs (Intel Xeon).", "HSEsol relaxation (2 atoms, 4×4×4 k-mesh, 4 steps): 9 s on 16 vCPUs (AMD EPYC).", "r²SCAN single point with band energies, 4 runs (2 atoms, 5×5×5 k-mesh): from 1 s (bands at 48 k-points) to 1 s (bands at 4 k-points) on 4 vCPUs (AMD EPYC), summing to 4 s.", "HSEsol single point with band energies (2 atoms, 5×5×5 k-mesh, bands at 1 k-point): 3 s on 16 vCPUs (AMD EPYC).", "Together these used 4.1 vCPU-minutes."]}}